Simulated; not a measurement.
{"material": "amorphous SiO₂/largely crystalline HfO₂ with an oxide layer of 75% Na and 25% In", "family": "dipole layers between amorphous silica and largely crystalline hafnia", "design": {"dopant": "In", "codopant": "Na", "share": 75}, "added_cations_1e14_per_cm2": {"In": 1.81, "Na": 5.44}, "method": "Learned potentials made this structure. NEP89 quenched the two films, and PET-MAD relaxed them, and then, with every mass set to 25 u, melted the middle of the stack at 5000 K, held it at 3200 K for 4.5 ps, cooled it to 1400 K in 9 ps and then to 100 K, and relaxed it. r²SCAN at 500 eV (PAW, Γ point, dipole correction) then relaxed it for up to 12 steps, towards 0.12 eV/Å. Atoms tagged 0 stayed where the potentials put them, and those tagged 2 moved as one body. The undoped stacks' and crystalline oxides' values were calculated beforehand in the DFT code, with the same PAW files. A threshold shift is the vacuum step of a blank, which is the same stack with a layer of HfO₂, less this stack's.", "check_against_measurements": "This method missed its check: for six elements, differences between mean shifts were 0.32 V off, where 0.25 was allowed and predicting no change gives 0.44. That supports a large change's direction, and not its size. The other quantities are unchecked. No measured shift was compared for In. No measured shift was compared for Na.", "limits": "There is no silicon channel, gate metal or fixed charge, and the layer was put at the interface by hand. The potentials have no explicit long-range electrostatics. PET-MAD's energies favour large dipoles more than r²SCAN's do, so it probably exaggerates differences between layers. The slab's free faces can set its gap. The melt's height is fixed by an assumed volume for each oxide, which the added thickness mostly repeats.", "note": "This is one small glass. Its step scatters from glass to glass by 0.6 to 1.2 V, depending on the layer, so only the mean of many is a prediction. A state's shares are as the DFT code divides it among the atoms, and another division would give other shares.", "zero_of_the_shifts": "The blank only adds HfO₂ to HfO₂, which should shift nothing, yet its vacuum step lies 0.26 ± 0.05 V from that of the stack with no layer, for an unknown cause. So the zero of these shifts is unsure by about that much, and those from the blank were mostly more negative than the measured ones.", "threshold_shift_of_all_cells_V": {"mean": -1.382, "standard_error": 0.087, "cells": 126, "mean_from_the_stack_with_no_layer": -1.115}, "r2SCAN": {"vacuum_step_hafnia_less_silica_eV": 1.545, "slab_gap_eV": 2.61, "highest_filled_state_shares": {"O": 0.95, "Si": 0.0, "Hf": 0.05, "Na": 0.0, "In": 0.0}, "lowest_empty_state_shares": {"O": 0.68, "Si": 0.19, "Hf": 0.0, "Na": 0.11, "In": 0.01}, "threshold_shift_V": -2.293, "largest_force_left_eV_per_angstrom": 0.356, "dopants": {"In": {"effective_coordination_number": 4.76, "oxygen_bond_angstrom": 2.113, "share_of_its_oxygens_on_Si": 0.22, "share_of_its_oxygens_on_Hf": 0.78}, "Na": {"effective_coordination_number": 3.86, "oxygen_bond_angstrom": 2.382, "share_of_its_oxygens_on_Si": 0.5, "share_of_its_oxygens_on_Hf": 0.62}}, "Si_O_Si_bridges": 45, "oxygens_on_one_Si": 6, "O_O_bonds": 0}, "structure_from_the_learned_potentials": {"cell_angstrom": [10.5, 10.5, 28.0], "elements": "O Si Si O Si Si O O O O O O O O Si Si O Si O O Si O Si O O O O O O O O O Si Si Si Si O Si O O O O O O O O O Si Si Si O O Si O Si Si Si O O Si O Si O O O O O O O O Si O O O O Hf O Hf Hf O O Hf O O Hf O O O O O O O O O Hf O O O O Hf Hf O Hf Hf Hf O O Hf O Hf O O Hf Hf Hf O Hf O Hf Hf O Hf O O O O O O O O O O O O Hf O O Hf O O Hf Hf O O Na Na O Na O O In O O Na O In Na Na", "tags": "00111101010010011110101010000111100000111001111110000100010111100000100121211221211121122222111212121221122221222221121211111112212111122221121211111111111111", "positions_angstrom": [[3.792, 8.636, 7.484], [7.759, 6.128, 5.752], [9.766, 1.054, 9.208], [5.852, 9.315, 12.016], [0.068, 8.723, 8.78], [2.276, 9.545, 10.82], [2.529, 9.743, 5.555], [4.077, 5.262, 9.709], [0.84, 8.974, 7.359], [9.674, 7.351, 8.87], [9.82, 1.981, 7.887], [0.315, 0.647, 5.867], [1.037, 8.755, 10.091], [5.934, 2.507, 5.461], [5.158, 8.145, 8.226], [5.905, 0.482, 11.792], [8.068, 3.443, 11.69], [3.219, 1.029, 8.86], [4.648, 1.171, 12.361], [5.305, 6.587, 7.843], [1.707, 1.694, 10.99], [7.894, 6.068, 7.362], [4.965, 5.366, 11.124], [7.062, 10.428, 5.415], [6.581, 3.056, 9.462], [6.581, 5.103, 5.303], [7.075, 1.338, 7.613], [5.059, 8.904, 5.178], [7.426, 7.683, 5.342], [5.265, 8.293, 9.801], [3.238, 10.13, 9.662], [6.171, 0.562, 10.115], [7.52, 4.077, 10.317], [0.003, 4.905, 5.89], [1.467, 10.311, 6.64], [2.9, 5.617, 5.684], [6.392, 8.9, 7.483], [5.436, 4.038, 5.769], [4.181, 4.317, 12.04], [4.96, 6.775, 11.899], [8.766, 1.454, 10.382], [0.161, 3.307, 5.737], [8.515, 2.015, 5.564], [6.507, 5.259, 10.718], [3.219, 8.516, 11.612], [0.698, 1.116, 9.865], [2.912, 2.183, 9.966], [8.542, 1.901, 11.981], [6.097, 1.619, 8.879], [7.073, 1.446, 5.995], [10.377, 5.223, 7.489], [4.625, 1.343, 8.193], [3.629, 8.592, 5.849], [8.735, 4.839, 9.517], [6.535, 8.962, 5.844], [9.963, 1.967, 6.267], [4.356, 5.309, 8.108], [1.251, 2.958, 11.783], [9.2, 5.596, 5.169], [4.134, 4.048, 13.694], [1.908, 0.284, 11.814], [4.805, 8.278, 11.385], [9.477, 9.955, 8.884], [1.372, 5.433, 5.216], [4.016, 4.548, 5.097], [2.956, 5.472, 7.31], [5.168, 4.098, 7.384], [2.117, 0.875, 7.714], [9.707, 1.81, 13.051], [3.246, 7.139, 5.277], [9.157, 5.873, 8.342], [7.345, 0.908, 12.441], [4.187, 7.452, 22.903], [0.747, 1.854, 15.506], [0.69, 10.266, 22.858], [6.13, 10.365, 18.736], [5.407, 6.419, 17.105], [0.689, 3.646, 21.368], [4.19, 8.898, 21.381], [9.423, 3.751, 17.345], [5.941, 5.061, 20.886], [2.426, 5.187, 18.76], [0.727, 6.383, 18.91], [7.741, 1.125, 19.238], [4.188, 3.645, 21.37], [6.326, 4.01, 17.093], [0.53, 4.684, 14.229], [5.941, 10.311, 20.896], [0.688, 5.011, 22.843], [7.686, 10.265, 22.857], [7.691, 5.012, 22.843], [2.439, 5.06, 20.887], [7.638, 3.875, 19.291], [9.179, 1.251, 17.139], [2.249, 10.474, 18.77], [7.686, 2.208, 22.899], [3.84, 5.468, 14.473], [7.686, 7.452, 22.901], [6.008, 1.309, 17.385], [5.938, 6.308, 22.473], [7.729, 7.676, 17.236], [4.187, 2.206, 22.901], [0.689, 8.899, 21.383], [7.676, 2.511, 17.746], [0.882, 2.858, 13.859], [2.439, 2.531, 21.086], [9.439, 7.785, 21.091], [7.689, 8.899, 21.382], [9.437, 10.311, 20.901], [5.851, 5.21, 18.761], [5.938, 7.784, 21.09], [2.438, 10.312, 20.898], [9.438, 6.306, 22.473], [9.437, 1.064, 22.482], [2.438, 6.307, 22.473], [0.602, 9.122, 19.185], [9.468, 5.218, 18.714], [0.689, 2.208, 22.897], [9.379, 10.42, 18.714], [5.938, 1.06, 22.48], [4.207, 9.514, 19.198], [0.67, 7.791, 17.37], [5.954, 8.92, 17.285], [2.434, 9.093, 17.32], [0.751, 3.863, 19.239], [2.013, 4.132, 16.988], [0.515, 1.123, 18.943], [9.438, 2.532, 21.087], [4.193, 10.264, 22.855], [7.594, 6.358, 18.759], [4.19, 5.011, 22.843], [4.176, 3.982, 19.174], [4.181, 6.603, 19.276], [2.592, 1.504, 17.64], [4.145, 7.895, 17.782], [9.439, 5.06, 20.885], [5.937, 2.532, 21.086], [7.687, 3.647, 21.368], [2.439, 7.786, 21.091], [9.491, 6.521, 17.155], [0.712, 2.516, 17.436], [2.438, 1.062, 22.48], [7.726, 9.079, 19.174], [0.689, 7.452, 22.902], [2.147, 4.55, 10.637], [9.503, 6.245, 14.825], [2.959, 2.991, 14.008], [4.277, 2.795, 17.215], [9.386, 9.043, 17.09], [5.609, 3.669, 14.234], [1.98, 5.649, 15.421], [0.875, 7.396, 15.424], [7.43, 6.834, 15.41], [4.248, 1.134, 14.54], [2.634, 6.603, 17.227], [6.04, 5.331, 15.436], [7.514, 9.209, 9.788], [9.692, 0.184, 15.256]]}, "structure_after_r2SCAN": {"cell_angstrom": [10.5, 10.5, 28.0], "elements": "O Si Si O Si Si O O O O O O O O Si Si O Si O O Si O Si O O O O O O O O O Si Si Si Si O Si O O O O O O O O O Si Si Si O O Si O Si Si Si O O Si O Si O O O O O O O O Si O O O O Hf O Hf Hf O O Hf O O Hf O O O O O O O O O Hf O O O O Hf Hf O Hf Hf Hf O O Hf O Hf O O Hf Hf Hf O Hf O Hf Hf O Hf O O O O O O O O O O O O Hf O O Hf O O Hf Hf O O Na Na O Na O O In O O Na O In Na Na", "tags": "00111101010010011110101010000111100000111001111110000100010111100000100121211221211121122222111212121221122221222221121211111112212111122221121211111111111111", "positions_angstrom": [[3.792, 8.636, 7.484], [7.759, 6.128, 5.752], [9.772, 1.068, 9.217], [5.721, 9.397, 12.02], [0.061, 8.734, 8.777], [2.238, 9.62, 10.825], [2.529, 9.743, 5.555], [4.065, 5.256, 9.695], [0.84, 8.974, 7.359], [9.704, 7.345, 8.859], [9.82, 1.981, 7.887], [0.315, 0.647, 5.867], [0.996, 8.806, 10.107], [5.934, 2.507, 5.461], [5.158, 8.145, 8.226], [5.836, 0.563, 11.847], [8.081, 3.398, 11.652], [3.218, 1.041, 8.874], [4.696, 1.355, 12.498], [5.305, 6.587, 7.843], [1.726, 1.833, 11.007], [7.894, 6.068, 7.362], [4.819, 5.351, 11.165], [7.062, 10.428, 5.415], [6.604, 3.083, 9.405], [6.581, 5.103, 5.303], [7.075, 1.338, 7.613], [5.059, 8.904, 5.178], [7.426, 7.683, 5.342], [5.253, 8.324, 9.799], [3.22, 10.126, 9.647], [6.084, 0.638, 10.162], [7.462, 4.092, 10.344], [0.003, 4.905, 5.89], [1.467, 10.311, 6.64], [2.9, 5.617, 5.684], [6.392, 8.9, 7.483], [5.436, 4.038, 5.769], [3.86, 4.471, 12.095], [4.905, 6.809, 11.866], [8.684, 1.358, 10.343], [0.161, 3.307, 5.737], [8.515, 2.015, 5.564], [6.385, 5.145, 10.878], [3.142, 8.524, 11.583], [0.673, 1.251, 9.903], [2.952, 2.186, 9.97], [8.533, 1.853, 11.934], [6.088, 1.637, 8.882], [7.073, 1.446, 5.995], [10.377, 5.223, 7.489], [4.625, 1.343, 8.193], [3.629, 8.592, 5.849], [8.647, 4.927, 9.554], [6.535, 8.962, 5.844], [9.963, 1.967, 6.267], [4.356, 5.309, 8.108], [1.283, 3.104, 11.796], [9.2, 5.596, 5.169], [3.8, 4.287, 13.762], [1.92, 0.38, 11.79], [4.738, 8.311, 11.371], [9.492, 9.973, 8.86], [1.372, 5.433, 5.216], [4.016, 4.548, 5.097], [2.956, 5.472, 7.31], [5.168, 4.098, 7.384], [2.117, 0.875, 7.714], [9.738, 1.775, 12.941], [3.246, 7.139, 5.277], [9.157, 5.873, 8.342], [7.342, 0.869, 12.436], [3.453, 7.948, 22.868], [0.104, 2.364, 15.537], [-0.045, 10.762, 22.823], [5.403, 10.874, 18.673], [4.771, 6.954, 17.068], [-0.045, 4.142, 21.333], [3.455, 9.394, 21.346], [8.693, 4.286, 17.274], [5.207, 5.557, 20.851], [1.737, 5.673, 18.732], [0.046, 6.873, 18.843], [6.998, 1.627, 19.174], [3.454, 4.141, 21.335], [5.597, 4.505, 17.081], [0.387, 4.961, 13.84], [5.207, 10.807, 20.861], [-0.046, 5.507, 22.808], [6.952, 10.761, 22.822], [6.957, 5.508, 22.808], [1.705, 5.556, 20.852], [6.929, 4.376, 19.245], [8.51, 1.764, 17.119], [1.512, 10.927, 18.752], [6.952, 2.704, 22.864], [3.326, 5.735, 14.404], [6.952, 7.948, 22.866], [5.336, 1.776, 17.225], [5.204, 6.804, 22.438], [7.025, 8.178, 17.21], [3.452, 2.702, 22.866], [-0.045, 9.395, 21.348], [6.975, 3.014, 17.704], [0.717, 3.053, 13.868], [1.705, 3.027, 21.05], [8.705, 8.281, 21.056], [6.954, 9.395, 21.347], [8.703, 10.807, 20.866], [5.135, 5.716, 18.748], [5.204, 8.28, 21.055], [1.704, 10.808, 20.863], [8.704, 6.802, 22.438], [8.703, 1.56, 22.447], [1.704, 6.803, 22.438], [-0.14, 9.592, 19.127], [8.742, 5.713, 18.7], [-0.046, 2.704, 22.862], [8.661, 10.901, 18.685], [5.204, 1.556, 22.445], [3.485, 10.009, 19.137], [-0.037, 8.238, 17.314], [5.238, 9.448, 17.211], [1.699, 9.553, 17.269], [0.02, 4.356, 19.188], [1.313, 4.6, 16.95], [-0.218, 1.603, 18.965], [8.703, 3.028, 21.052], [3.458, 10.76, 22.82], [6.877, 6.862, 18.731], [3.455, 5.507, 22.808], [3.46, 4.478, 19.123], [3.473, 7.104, 19.227], [1.855, 1.988, 17.685], [3.447, 8.395, 17.732], [8.705, 5.556, 20.85], [5.202, 3.028, 21.052], [6.953, 4.143, 21.333], [1.705, 8.282, 21.056], [8.766, 7.023, 17.163], [-0.014, 2.996, 17.479], [1.704, 1.558, 22.446], [6.988, 9.582, 19.1], [-0.046, 7.948, 22.867], [1.657, 5.376, 11.784], [8.875, 6.302, 15.023], [2.759, 3.124, 14.185], [3.493, 3.256, 17.143], [8.7, 9.535, 17.026], [5.295, 4.065, 14.282], [1.44, 6.045, 15.386], [0.169, 7.671, 15.365], [6.824, 7.327, 15.352], [4.772, 1.662, 14.803], [2.0, 7.056, 17.155], [5.455, 5.831, 15.453], [7.558, 9.385, 10.105], [9.178, 0.607, 15.287]]}, "run_times": ["melt and quench of 2 cells with the learned potential PET-MAD, 64 runs (158 atoms): 2,750 to 7,012 s each on 4 vCPUs (AMD EPYC, Intel Xeon).", "r²SCAN relaxation, 126 runs (158 atoms): 117 to 786 s each on 16 vCPUs (AMD EPYC, Intel Xeon).", "HSE06 single point, 4 runs (158 atoms): 365 to 646 s each on 16 vCPUs (AMD EPYC)."]}